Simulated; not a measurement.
{"material": "amorphous In₈₈Zn₁₂ oxide", "family": "amorphous oxide semiconductors", "design": {"base": "In", "second": "Zn", "second_percent": 12, "third": null, "third_percent": 0, "fourth": null, "fourth_percent": 0}, "nominal_atomic_percent": {"In": 36.07, "O": 59.02, "Zn": 4.92}, "method": "The learned potential PET-MAD-S 1.6 cooled 6 melts of about 100 atoms (starting temperature 3100 to 3400 K) at 69 to 630 K/ps, with its pressure corrected to DFT's, to 45% of their starting temperature, and then to 300 K in a few ps. r²SCAN+rVV10 then relaxed each glass's atoms and volume at 0 K. Springs kept the hot anions from pairing. So fast a quench leaves more disorder than a real glass has, and the composition may really crystallise or unmix. VASP then calculated the cells in r²SCAN+rVV10 at one k-point, without spin. A cell counts as relaxed if no force is over 0.15 eV/Å. A learned potential proposes how the ions follow a strain or a field, and directions in which it slides are pinned. That can leave one cell's modulus a fifth too high. The moduli are Voigt's averages, an upper bound. Neighbours are counted within 1.32 times the cation's usual distance to its three nearest anions, and their means are over the cations. The mean bond length averages each kind of bond's median. The formation energy is from the elements' crystals and molecules, whose runs had their own cutoff and k-meshes, with no correction. The electrons' responses are plain r²SCAN's. ε∞ is from our DFT code, by perturbation theory on a 3×3×3 mesh, with the cells as VASP had relaxed them. The ions' part of κ is VASP's, with Born charges from a finite field at one k-point. The spectrum is VASP's, of independent electrons on a 3×3×3 mesh, with the empty bands raised by HSE06's shift. Tauc's line is fitted where α is 30,000 to 200,000 per cm, and no gap is given where it ends well below the cells' lowest transitions. The index is at 633 nm, from our DFT code's ε∞, with that spectrum's dispersion.", "check_against_measurements": {"summary": "Against measurements on dense films and bulk glasses of oxides and oxynitrides, this method's mean error, and its root-mean-square error in a change, were: density 1% low and 5% (45 cases); Young's modulus 18% low and 21% (29 cases); index 1% high and 3% (34 cases); dielectric constant κ 3% low and 37% (76 cases); Tauc gap 13% low and 23% (31 cases, and 1 with no value). Over amorphous materials of all sorts, they were 1% high and 2% for 50 bond lengths, and 1% high and 13% for 53 coordination numbers. No formation energy or thermal conductivity was compared. Those cases had ε∞ from VASP's finite field at one k-point, so the index and κ with our DFT code's ε∞ haven't been compared with measurements.", "properties": {"density": {"bar": "met", "least_change_taken_as_resolved": "12%"}, "Young's modulus": {"bar": "missed, with an error in a change of 21% (23% among films), against a bar of 11% and 64% for predicting no change", "least_change_taken_as_resolved": "26%"}, "refractive index": {"bar": "missed, with an error in a change of 4.1% among films, against a bar of 3.5% and 19% for predicting no change", "least_change_taken_as_resolved": "7%"}, "dielectric constant κ": {"bar": "missed, with an error in a change of 37% (45% among films), against a bar of 15% and 90% for predicting no change", "least_change_taken_as_resolved": "57%"}, "mean bond length": {"bar": "missed, with an error in a change of 2.7% among films, against a bar of 2% and 22% for predicting no change", "least_change_taken_as_resolved": "4%"}, "mean coordination number": {"bar": "missed, with an error in a change of 13% (15% among films), against a bar of 10% and 69% for predicting no change", "least_change_taken_as_resolved": "17%"}}}, "density_g_per_cm3": {"mean": 6.822, "standard_error": 0.044, "cells": 6}, "youngs_modulus_gpa": {"mean": 108.16, "standard_error": 5.039, "cells": 6}, "refractive_index": {"mean": 2.243, "standard_error": 0.006, "cells": 4}, "static_dielectric_constant": {"mean": 15.942, "standard_error": 0.402, "cells": 4}, "mean_coordination": {"mean": 5.496, "standard_error": 0.03, "cells": 6}, "mean_bond_length_angstrom": {"mean": 2.148, "standard_error": 0.002, "cells": 6}, "formation_energy_ev_per_atom": {"mean": -1.747, "standard_error": 0.008, "cells": 6}, "reuss_lower_bound_on_youngs_modulus_gpa": 101.348, "neighbours": {"In": {"O": {"number": 5.634, "median_distance_angstrom": 2.164}}, "O": {"In": {"number": 3.438, "median_distance_angstrom": 2.164}, "Zn": {"number": 0.381, "median_distance_angstrom": 2.01}}, "Zn": {"O": {"number": 4.5, "median_distance_angstrom": 2.01}}}, "notes_on_the_results": {"remarks": ["2 of the 6 melts showed Bragg peaks at first, and ended amorphous only when cooled again, faster.", "HSE06's highest filled and lowest empty levels at Γ, which may be a defect's, lie 2.03, 1.80, 2.03, 1.64 eV apart in the cells. It puts the six levels on each side of the gap 1.09 eV further apart, on average, than r²SCAN does.", "No Tauc gap is given, since the fitted line ends below the cells' lowest transitions.", "The cells' own indices are 2.233, 2.258, 2.232, 2.250, and those cells' mean density is 6.781 g/cm³.", "These cells' mean spectrum absorbs at the index's wavelength (α is about 3,000 cm⁻¹), so that figure is the real part."]}, "run_times": ["melt and quench on the learned potential PET-MAD-S 1.6, 4 runs (100 atoms): 2,881 to 4,192 s each on 16 vCPUs (AMD EPYC, Intel Xeon).", "r²SCAN response to a field in our DFT code, 4 runs (100 atoms): 33 to 39 s each on one H100."]}